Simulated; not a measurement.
{"formula": "BiNbO4", "space_group": "Cmc2_1", "property": "electronic permittivity and Born charges", "method": {"name": "HSE06 perturbation theory, with the ions held, on the structure from r²SCAN", "program": "dft", "known_error": "In our tests of HSE06 on 19 crystals without moments, the electronic permittivity was typically 2% from the measured one, and at worst 35% too low."}, "notes": ["The indices and the reflectance, at normal incidence, hold well below the gap and above the vibrations, and the polarisability is by Clausius and Mossotti's relation. A single permittivity is a mean over directions, and the single index and the reflectance follow from the mean electronic permittivity. The principal indices are listed lowest first, and the birefringence is their spread.", "Tensors have x along a and y in the plane of a and b, and a Born tensor is that of the atom at its site's listed position, with a row for each direction of the field. An element's sites are numbered in the structure's order.", "The values leave out spin–orbit coupling.", "The remaining notes are on the crystal's structure and ground state.", "With spin–orbit coupling a gap in r²SCAN is usually too narrow, so it needn't be nearer the real one than the gap without."], "caution": "Some of these results are doubtful; see the notes after them.", "values": {"electronic_permittivity": 5.45, "refractive_index": 2.34, "principal_refractive_indices": [2.282, 2.315, 2.408], "birefringence": 0.126, "reflectance_below_the_gap": 0.16, "electronic_polarisability_Å3_per_formula_unit": 11.9, "electronic_permittivity_tensor": [[5.8, 0, 0], [0, 5.21, 0], [0, 0, 5.36]], "born_charges_e": [{"site": "Bi", "mean": 4.65, "tensor": [[5.01, 0, 0], [0, 3.73, 0.23], [0, 0.55, 5.21]]}, {"site": "Nb", "mean": 7.84, "tensor": [[8.78, 0, 0], [0, 8.03, 1.05], [0, -0.28, 6.7]]}, {"site": "O1", "mean": -3.42, "tensor": [[-6.96, 0, 0], [0, -1.5, -0.17], [0, -0.28, -1.78]]}, {"site": "O2", "mean": -3.01, "tensor": [[-3.15, 0, 0], [0, -2.68, 0.02], [0, -0.26, -3.2]]}, {"site": "O3", "mean": -2.97, "tensor": [[-2.29, 0, 0], [0, -3.44, -1.26], [0, -0.69, -3.19]]}, {"site": "O4", "mean": -3.09, "tensor": [[-1.4, 0, 0], [0, -4.14, -2.43], [0, -2.57, -3.73]]}]}, "structure": {"cell": {"a": 3.915, "b": 15.106, "c": 5.645}, "sites": [["Bi", "4a", 0, 0.1923, 0], ["Nb", "4a", 0, 0.4177, 0.0444], ["O", "4a", 0, 0.0933, 0.582], ["O", "4a", 0, 0.3009, 0.276], ["O", "4a", 0, 0.3241, 0.806], ["O", "4a", 0, 0.4805, 0.3622]], "relaxed_in": "r²SCAN", "starting_structure": "a calculated one from the Open Quantum Materials Database"}, "ground_state": {"method": "r²SCAN", "program": "dft", "energy_above_hull_meV_per_atom": 25, "magnetic_order": "none"}, "notes_on_the_results": {"notes": ["The structure's stability wasn't tested in HSE06. In r²SCAN a vibration at Γ is imaginary, at 119i cm⁻¹.", "The remaining notes are on the crystal's structure and ground state.", "The crystal lies 25 meV per atom above another structure of this formula, a measured one (COD 1532718) in space group Pnna.", "Without spin–orbit coupling, a wide gap in r²SCAN of an oxide of Bi is typically within about 10% of the measured edge of absorption."]}, "run_times": {"this_property": ["HSE06 single point (12 atoms, 20 k-points): 18 s on 16 vCPUs (AMD EPYC).", "HSE06 DFPT permittivity and Born charges with their ground state, 2 runs (12 atoms): 3.4 min (20 k-points) and 10 min (72 k-points) on 16 vCPUs.", "Together these used 3.7 vCPU-hours."]}}